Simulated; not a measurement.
{"step": "NH3* → NH2* + H*", "face": "C54-TiSi₂(131)", "about": "Part of a network of reactions for the thermal atomic layer deposition of TiSi2 on itself. The slab was cut from the crystal at rev-vdW-DF2's lattice (a = 4.805, b = 8.267, c = 8.541 Å), and is 7.5 Å thick, with its lowest 50% of atoms held and Si and Ti outermost. In rev-vdW-DF2 its surface energy is 10% above that of the lowest face that was tried, (111), at chemical potentials midway between those of the film's equilibria with its two neighbouring solids. In rev-vdW-DF2's tests of this slab with Cl, CO and an adatom, a finer k-mesh than the energies' moved an energy of adsorption by up to 0.01 eV (0.8%), a wider cell (where the site was the same) by 0.008 eV (0.5%), and more held layers by 0.01 eV (0.7%), where the percentages are of those energies' mean size. By rev-vdW-DF2's static energies this ending would take up more Si even at the film's Si-poor limit, so a lone fragment here binds to a face that would probably be partly covered. The film is taken to be this form of the crystal, though it may grow in another, or be amorphous.", "method": "Plane-wave PAW DFT in our DFT code. rev-vdW-DF2 made the structures and vibrations, from starts that learned potentials proposed, and r²SCAN+rVV10, optB88-vdW and RPBE are single points on those structures. optB88-vdW is close kin to rev-vdW-DF2, so their agreement shows little, and RPBE has no dispersion, so it binds large fragments too weakly. A star marks what is adsorbed. Each fragment is alone in its cell on a clean face, where a film that grows is crowded and rough. Energies are electronic, with no zero-point energy unless they say so. The slab is Ti24Si48, with its lowest 36 atoms held, in a cell of 1.11 nm² by 22.5 Å, with a dipole correction. Its k-mesh is 2×2 shifted for structures and 3×3 shifted for energies, which are extrapolated from a Gaussian smearing of 0.2 eV. Each energy had a search for lower electronic states. rev-vdW-DF2's also tested for a magnet, and the other methods have spin only where it found one. Wavenumbers are with the slab held still, so by the reduced mass the stretch of a bond to one of its atoms is too low, by up to about half where that atom is much the lighter. Reactants and products are each at their lowest found, and apart, from runs that aren't among those timed here. Free molecules and solids were relaxed in rev-vdW-DF2 too, in cells and meshes of their own, and each method has one cutoff for them and the slab. Atoms count as bonded within 1.22 times the sum of their covalent radii plus 0.1 Å, and hollows of different stacking aren't told apart.", "search": "The learned potential PET-MAD began 18 scans and 40 guesses with the bonds half made, and refined the lowest, which it also tried at 24 other places. Another learned potential climbed from 32 copies of the lowest tops. DFT tried 3 of the lowest paths, and a lower one may exist. Moves between sites and conformers are taken to be faster than the step. One calculator jumped between all these structures, which is the likely cause of any warning on its trajectory's energy.", "known_errors": ["Against 15 barriers of small molecules on Ru, Rh, Ir and NiAl, derived from measurements (three are those of functionals that match molecular beams, one of them RPBE), the mean absolute error was 0.41 eV (46% of the mean size) in rev-vdW-DF2, 0.50 (55%) in r²SCAN+rVV10, 0.35 (39%) in optB88-vdW and 0.16 (18%) in RPBE. On average rev-vdW-DF2 put the 7 from the gas 0.56 eV (77%) too low, the 5 splittings on the surface 0.29 eV (31%) too low and the 3 recombinations 0.28 eV (22%) too high. In rev-vdW-DF2, 29 differences between them of over 0.2 eV (0.87 on average) were 58% off, and 86% had the right sign. So rev-vdW-DF2 missed our pass mark (0.2 eV and 25%, with differences under 50% off and 85% right in sign). RPBE met it. Trends between faces are barely tested. No measured case had a halogen, a precursor or a large ligand, or was on Mo or a silicide.", "A random 162 steps were searched again on PET-MAD alone, about three times as hard and from another seed. In rev-vdW-DF2 its top was over 0.1 eV lower (about 14% of a typical barrier) in 24, and that much higher in 11. Only 10 of the lower ones were converged saddles that lead to the products, and those were at most 0.5 eV lower.", "As a test of the program alone, VASP made r²SCAN+rVV10 single points on the same structures for 1099 steps of smaller fragments without spin. Its barriers differed from our DFT code's by a mean 0.004 eV (0.6% of their mean size), and by at most 0.03."], "outcome": "The top is a saddle that was converged on DFT's forces, with a negative curvature along its mode. DFT relaxations from its two sides gave the structures before and after it. Those could stop at 0.05 eV/Å, so either may be a shelf and no true minimum.", "top_above_the_reactants_eV": {"rev-vdW-DF2": 1.05, "r²SCAN+rVV10": 1.13, "optB88-vdW": 1.05, "RPBE": 1.12, "range": "0.08 eV, 7% of their mean size (0.08 eV without RPBE)"}, "top_above_the_free_molecule_eV": {"rev-vdW-DF2": -0.41, "r²SCAN+rVV10": -0.44, "optB88-vdW": -0.42, "RPBE": 0.09, "range": "0.53 eV, 156% of their mean size (0.03 eV without RPBE)", "signs": "differ, but only by RPBE's"}, "reaction_energy_eV": {"rev-vdW-DF2": 0.1, "r²SCAN+rVV10": 0.15, "optB88-vdW": 0.09, "RPBE": 0.29, "range": "0.20 eV, 127% of their mean size (0.06 eV without RPBE)", "signs": "agree"}, "rates": {"about": "By transition-state theory, at kT/h over the highest in free energy of the top and the two sides, with no tunnelling, diffusion or count of equivalent paths. Where two fragments meet, a constant is per site, and is to be multiplied by both coverages. The adsorbate's atoms vibrate harmonically on a rigid slab, with imaginary modes and those under 50 cm⁻¹ raised to that, which understates the entropy of what is loosely bound.", "°C": [200, 300, 400], "forward": {"rev-vdW-DF2_zero_point_change_to_the_top_eV": -0.22, "rev-vdW-DF2_prefactor_over_the_top_at_300_°C_per_s": "9.1e+11", "log10_rate_constant_per_s": {"rev-vdW-DF2": [3.1, 4.7, 5.8], "r²SCAN+rVV10": [2.2, 3.9, 5.2], "optB88-vdW": [3.1, 4.6, 5.8], "RPBE": [2.3, 4.1, 5.3], "range": [0.9, 0.8, 0.6], "range_without_RPBE": [0.9, 0.8, 0.6]}}, "backward": {"rev-vdW-DF2_zero_point_change_to_the_top_eV": -0.09, "rev-vdW-DF2_prefactor_over_the_top_at_300_°C_per_s": "3.3e+13", "log10_rate_constant_per_s": {"rev-vdW-DF2": [4.3, 6.0, 7.2], "r²SCAN+rVV10": [3.9, 5.7, 6.9], "optB88-vdW": [4.2, 5.9, 7.1], "RPBE": [5.6, 7.1, 8.1], "range": [1.7, 1.4, 1.2], "range_without_RPBE": [0.4, 0.3, 0.3]}}, "from_the_gas": {"about": "Of an ideal gas that is trapped at every collision, and then either leaves or takes this step, on 15 sites a nm².", "collisions_per_site_and_s_at_10_Pa": [20000.0, 18000.0, 16000.0], "log10_chance_per_collision": {"rev-vdW-DF2": [0.0, 0.0, 0.0], "r²SCAN+rVV10": [0.0, 0.0, 0.0], "optB88-vdW": [0.0, 0.0, 0.0], "RPBE": [-2.6, -2.6, -2.5], "range": [2.6, 2.6, 2.5], "range_without_RPBE": [0.0, 0.0, 0.0]}}}, "in_rev-vdW-DF2": {"apart": {"NH3*": "N to 1 Ti", "H*": "H to 2 Ti", "NH2*": "N to 1 Si and 1 Ti"}, "along_the_path": {"before": {"eV_against_the_top_on_the_structures_mesh": -1.05, "parting_N1–H2_Å": 1.02, "bonded": "N to 1 Ti"}, "top": {"eV_against_the_top_on_the_structures_mesh": 0.0, "parting_N1–H2_Å": 1.54, "bonded": "N to 1 Ti; H to 1 Si and 1 Ti"}, "after": {"eV_against_the_top_on_the_structures_mesh": -0.59, "parting_N1–H2_Å": 3.15, "bonded": "N to 1 Ti; H to 1 Si"}}, "at_the_top": {"bonds_to_the_slab_Å": {"N1–Ti(s)": [2.01], "H2–Si(s)": [1.77], "H2–Ti(s)": [2.02]}, "own_bonds_Å": {"N1–H3": 1.02, "N1–H4": 1.02}, "bader_charge_e": -0.49, "bader_charges_e": {"N1": -1.13, "H2": -0.1, "H3": 0.37, "H4": 0.37}, "work_function_eV": {"clean": 4.38, "with_it": 4.08}, "d_band_centre_of_the_bonded_atoms_when_clean_eV": 0.95, "largest_move_of_a_slab_atom_Å": 0.14, "wavenumbers_cm-1": "1057i 97 229 340 474 481 592 967 1057 1476 3386 3483", "structure_Å": "N1 0.00 0.00 2.05; H2 -1.30 0.23 1.25; H3 -0.08 -0.83 2.64; H4 -0.08 0.83 2.63; Ti(s) 0.31 -0.13 0.06; Si(s) -2.34 0.98 0.03"}}, "notes": ["No barrier was sought between the gas and its adsorbed state."], "run_times": ["a search for a fragment's poses with the learned potential PET-MAD (76 atoms): 159 s on 16 vCPUs (Intel Xeon).", "a search for a step's saddles with the learned potential PET-MAD (76 atoms): 1,225 s on 16 vCPUs (Intel Xeon).", "rev-vdW-DF2 search for a saddle and its ends in our DFT code, with the learned potential PET-MAD choosing the steps (76 atoms): 739 s on 16 vCPUs (AMD EPYC).", "rev-vdW-DF2 relaxation of a slab in our DFT code (72 atoms): 31 s on 16 vCPUs (AMD EPYC).", "rev-vdW-DF2 single point on a slab in our DFT code, with a search for lower electronic states, 3 runs (72 to 76 atoms): 17 to 376 s each on 16 vCPUs (AMD EPYC, Intel Xeon).", "r²SCAN+rVV10 single point on a slab in our DFT code, with a search for lower electronic states, 2 runs (72 to 76 atoms): 97 to 173 s each on 16 vCPUs (AMD EPYC, Intel Xeon).", "optB88-vdW single point on a slab in our DFT code, with a search for lower electronic states, 2 runs (72 to 76 atoms): 41 s each on 16 vCPUs (AMD EPYC, Intel Xeon).", "RPBE single point on a slab in our DFT code, with a search for lower electronic states, 2 runs (72 to 76 atoms): 32 to 38 s each on 16 vCPUs (AMD EPYC, Intel Xeon).", "searches for saddles and their ends with a learned potential, and not DFT (76 atoms): 18 s on one shared H100.", "rev-vdW-DF2 force constants of an adsorbate by finite differences in our DFT code (76 atoms): 218 s on 16 vCPUs (AMD EPYC)."]}